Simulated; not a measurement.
{"formula": "RhPt3", "space_group": "Cmmm", "property": "magnetic ground state among collinear orders", "method": {"name": "r²SCAN", "program": "dft", "known_error": "On metals with no moment on V to Ni or in an f shell in our tests, it told rightly whether a magnet has a net moment or is an antiferromagnet in 4 of 7, gave moments to 7 of 18 that have no magnetic order, and made weak magnets' moments several times too large. Its competing phases and elements may have used any of our builds. Put on one zero, their energies agreed within 0.13 meV per atom in nine of ten, but about one magnetic run in fifty ended in another state."}, "notes": ["The moments are spins alone, and a site's is that within a sphere whose radius is about 0.4 of its atom's shortest bond.", "A label such as Pt1 counts that element's sites, in the structure's order.", "The values with spin–orbit coupling rest on a further run, with no atom moved and the spins started along c. All the others leave it out.", "The magnetic orders were compared without spin–orbit coupling, which is strong on Rh, and can change which is lowest."], "caution": "Some of these results are doubtful; see the notes after them.", "values": {"magnetic_order": "ferromagnetic", "kind_of_order_is_decided_in_this_method": true, "net_moment_μB_per_formula_unit": 1.95, "magnetisation_T": 0.38, "site_moments_μB": {"Rh": 0.8, "Pt1": 0.39, "Pt2": 0.4}, "spin_polarisation_at_fermi_level_percent": -1, "with_spin_orbit": {"sizes_of_spin_moments_μB": {"Rh": 0.42, "Pt": 0.21}, "net_spin_moment_μB_per_formula_unit": 1.01}, "without_it_on_the_same_k_points": {"sizes_of_spin_moments_μB": {"Rh": 0.79, "Pt": 0.39}, "net_spin_moment_μB_per_formula_unit": 1.9}, "list_of_orders": [{"order": "parallel spins", "energy_meV_per_magnetic_atom": 0}, {"order": "no moments", "energy_meV_per_magnetic_atom": 2.4}]}, "structure": {"cell": {"a": 5.533, "b": 7.835, "c": 2.764}, "sites": [["Rh", "2a", 0, 0, 0], ["Pt", "2b", 0.5, 0, 0], ["Pt", "4f", 0.25, 0.25, 0.5]], "relaxed_in": "r²SCAN", "starting_structure": "a calculated one from the Alexandria database"}, "ground_state": {"method": "r²SCAN", "program": "dft", "energy_above_hull_meV_per_atom": 18}, "notes_on_the_results": {"notes": ["By their coarse meshes of k-points, the list's energies can be several meV off.", "The polarisation is averaged over about 0.1 eV, and is negative since it favours the minority spin.", "The crystal lies 18 meV per atom above another structure of this formula, one from the Materials Project in space group I4/mmm.", "DFT often gives a metal weak moments that the real one lacks, so this one's may not be real.", "This is the lowest state found from 19 collinear starts. The list's distances and energies, per magnetic atom, are from rougher runs with fewer k-points, on the structure relaxed from parallel spins. With the two compared states relaxed and with the full k-points, the best other state lies 5.8 meV per magnetic atom higher. The atoms that count as magnetic here are all of the Rh and 2/3 of the Pt."]}}